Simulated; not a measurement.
{"material": "amorphous Ho₀.₇Ge₀.₃O₁.₆₅ on 4H-SiC", "family": "amorphous insulators on GaN and silicon carbide", "design": {"channel": "4H-SiC", "host": "Ho", "guest": "Ge", "share": 0.3, "nitrogen": 0}, "what": "one periodic stack of amorphous Ho₀.₇Ge₀.₃O₁.₆₅ and 4H-SiC(0001), with two interfaces", "formula": "Ho26C120Ge11H24O73Si120", "method": "Quenched from the melt with the learned potential PET-MAD, and partly relaxed in r²SCAN (our DFT code) with the channel's inner planes held. The barriers use this stack's line-up, HSE06 edges for the channel, and dielectric-dependent PBE0 edges for the vibrating glass. The channel is two mirrored halves, whose backs are capped with hydrogen and face each other across a gap.", "check_against_measurements": {"summary": "Barriers for holes were compared with 18 photoemission values from three groups, mostly of simple oxides on GaN. A change of insulator within one group's values was 0.63 eV off, against 1.03 eV for predicting no change, but among the metal oxides alone it was hardly better than predicting no change. Barriers for electrons failed the same check (1.6 eV off, no better than no change), and oxynitrides, the interface's own dipole and the other properties are unchecked.", "properties": {"barrier for holes": {"bar": "missed, with an error in a change of 0.63 eV, where 0.5 was allowed and predicting no change gives 1.03", "least_change_taken_as_resolved": "0.65 eV"}}, "failed": {"barrier for electrons": "an error in a change of 1.63 eV, against a bar of 0.50 and 1.60 for predicting no change"}}, "known_limit": "Against 12 measured cases on GaN and SiC, ten of this method's conduction edges were within about 0.8 eV, as often high as low. MgO's was about 3 eV too low, and that of an oxide of Al and Ti 1.5 eV too high. So a change in the barrier for electrons between insulators was no better than predicting none. Where our DFT code holds a lanthanide's 4f shell in the core, it uses pslibrary's PAW files with an added f projector. That projector was set by agreement with VASP, so a repeat in VASP isn't wholly independent.", "caveats": ["The learned potential treated Ho as Y. DFT has Ho with its 4f shell in the core, so the edges leave out any 4f levels.", "By our own rule, a cell is partly crystallised if its cations' strongest Bragg peak is over half a perfect crystal's. Glassy ones have 0.15 to 0.4 of it, and some lie between.", "The hybrid's gaps of these glasses can miss those of real films by about 2 eV either way. Silica's is 9.9 eV against a measured 8.9 (Afanas'ev and Stesmans, 2000), and MgO's barriers on GaN are 2.3 eV for holes and 0.1 for electrons, against a measured 1.2 and 2.8 (Supardan and colleagues, 2019)."], "quench_ps": 13.8, "partly_crystallised": false, "strongest_bragg_peak_of_the_cations": 0.234, "barriers_ev": {"electrons": null, "holes": null}, "r2scan_gap_at_one_k_point_ev": 0.028, "largest_force_left_ev_angstrom": 0.343, "structure_from_learned_potential": {"lattice_angstrom": [[9.228, 5.328, 0.0], [-9.228, 5.328, 0.0], [0.0, 0.0, 45.294]], "sites_fractional": [["Si", 0.0008, 0.502, 0.606], ["Si", 0.1677, 0.8334, 0.6073], ["Si", 0.9988, 0.0025, 0.6058], ["Si", 0.1717, 0.3365, 0.6046], ["Si", 0.3347, 0.6672, 0.6038], ["Si", 0.3294, 0.1626, 0.6059], ["Si", 0.5017, 0.5078, 0.6048], ["Si", 0.6663, 0.8413, 0.6048], ["Si", 0.4999, 0.0004, 0.6069], ["Si", 0.6652, 0.3356, 0.6076], ["Si", 0.8317, 0.6732, 0.6058], ["Si", 0.8374, 0.1721, 0.6064], ["C", 0.1659, 0.6683, 0.5915], ["C", 0.3331, 0.9988, 0.592], ["C", 0.1666, 0.1666, 0.591], ["C", 0.3353, 0.5022, 0.5899], ["C", 0.4993, 0.837, 0.5904], ["C", 0.4985, 0.3345, 0.5926], ["C", 0.6676, 0.6727, 0.5907], ["C", 0.8352, 0.0055, 0.5912], ["C", 0.6672, 0.1693, 0.5928], ["C", 0.8318, 0.5026, 0.5926], ["C", 0.002, 0.8357, 0.5921], ["C", 0.0023, 0.3366, 0.5913], ["Si", 0.1661, 0.6671, 0.5499], ["Si", 0.3331, 0.9993, 0.5502], ["Si", 0.1666, 0.1664, 0.5497], ["Si", 0.3337, 0.5002, 0.5491], ["Si", 0.4999, 0.8344, 0.5495], ["Si", 0.4997, 0.3333, 0.5504], ["Si", 0.6669, 0.6678, 0.5495], ["Si", 0.8338, 0.0013, 0.5498], ["Si", 0.6666, 0.1671, 0.5505], ["Si", 0.8327, 0.5001, 0.5504], ["Si", 0.0006, 0.8337, 0.5502], ["Si", 0.0002, 0.3338, 0.5499], ["C", 0.1667, 0.5, 0.5357], ["C", 0.3333, 0.8333, 0.5357], ["C", 0.1667, 1.0, 0.5357], ["C", 0.3333, 0.3333, 0.5357], ["C", 0.5, 0.6667, 0.5357], ["C", 0.5, 0.1667, 0.5357], ["C", 0.6667, 0.5, 0.5357], ["C", 0.8333, 0.8333, 0.5357], ["C", 0.6667, 1.0, 0.5357], ["C", 0.8333, 0.3333, 0.5357], ["C", 0.0, 0.6667, 0.5357], ["C", 0.0, 0.1667, 0.5357], ["Si", 0.1667, 0.5, 0.4939], ["Si", 0.3333, 0.8333, 0.4939], ["Si", 0.1667, 1.0, 0.4939], ["Si", 0.3333, 0.3333, 0.4939], ["Si", 0.5, 0.6667, 0.4939], ["Si", 0.5, 0.1667, 0.4939], ["Si", 0.6667, 0.5, 0.4939], ["Si", 0.8333, 0.8333, 0.4939], ["Si", 0.6667, 1.0, 0.4939], ["Si", 0.8333, 0.3333, 0.4939], ["Si", 0.0, 0.6667, 0.4939], ["Si", 0.0, 0.1667, 0.4939], ["C", 0.1667, 0.6667, 0.4799], ["C", 0.3333, 0.0, 0.4799], ["C", 0.1667, 0.1667, 0.4799], ["C", 0.3333, 0.5, 0.4799], ["C", 0.5, 0.8333, 0.4799], ["C", 0.5, 0.3333, 0.4799], ["C", 0.6667, 0.6667, 0.4799], ["C", 0.8333, 0.0, 0.4799], ["C", 0.6667, 0.1667, 0.4799], ["C", 0.8333, 0.5, 0.4799], ["C", 0.0, 0.8333, 0.4799], ["C", 0.0, 0.3333, 0.4799], ["Si", 0.1667, 0.6667, 0.4383], ["Si", 0.3333, 0.0, 0.4383], ["Si", 0.1667, 0.1667, 0.4383], ["Si", 0.3333, 0.5, 0.4383], ["Si", 0.5, 0.8333, 0.4383], ["Si", 0.5, 0.3333, 0.4383], ["Si", 0.6667, 0.6667, 0.4383], ["Si", 0.8333, 0.0, 0.4383], ["Si", 0.6667, 0.1667, 0.4383], ["Si", 0.8333, 0.5, 0.4383], ["Si", 0.0, 0.8333, 0.4383], ["Si", 0.0, 0.3333, 0.4383], ["C", 1.0, 0.5, 0.4245], ["C", 0.1667, 0.8333, 0.4245], ["C", 0.0, 0.0, 0.4245], ["C", 0.1667, 0.3333, 0.4245], ["C", 0.3333, 0.6667, 0.4245], ["C", 0.3333, 0.1667, 0.4245], ["C", 0.5, 0.5, 0.4245], ["C", 0.6667, 0.8333, 0.4245], ["C", 0.5, 1.0, 0.4245], ["C", 0.6667, 0.3333, 0.4245], ["C", 0.8333, 0.6667, 0.4245], ["C", 0.8333, 0.1667, 0.4245], ["Si", 1.0, 0.5, 0.3827], ["Si", 0.1667, 0.8333, 0.3827], ["Si", 0.0, 0.0, 0.3827], ["Si", 0.1667, 0.3333, 0.3827], ["Si", 0.3333, 0.6667, 0.3827], ["Si", 0.3333, 0.1667, 0.3827], ["Si", 0.5, 0.5, 0.3827], ["Si", 0.6667, 0.8333, 0.3827], ["Si", 0.5, 1.0, 0.3827], ["Si", 0.6667, 0.3333, 0.3827], ["Si", 0.8333, 0.6667, 0.3827], ["Si", 0.8333, 0.1667, 0.3827], ["C", 0.1667, 0.6667, 0.3688], ["C", 0.3333, 0.0, 0.3688], ["C", 0.1667, 0.1667, 0.3688], ["C", 0.3333, 0.5, 0.3688], ["C", 0.5, 0.8333, 0.3688], ["C", 0.5, 0.3333, 0.3688], ["C", 0.6667, 0.6667, 0.3688], ["C", 0.8333, 0.0, 0.3688], ["C", 0.6667, 0.1667, 0.3688], ["C", 0.8333, 0.5, 0.3688], ["C", 0.0, 0.8333, 0.3688], ["C", 0.0, 0.3333, 0.3688], ["H", 0.1667, 0.6667, 0.3451], ["H", 0.3333, 0.0, 0.3451], ["H", 0.1667, 0.1667, 0.3451], ["H", 0.3333, 0.5, 0.3451], ["H", 0.5, 0.8333, 0.3451], ["H", 0.5, 0.3333, 0.3451], ["H", 0.6667, 0.6667, 0.3451], ["H", 0.8333, 0.0, 0.3451], ["H", 0.6667, 0.1667, 0.3451], ["H", 0.8333, 0.5, 0.3451], ["H", 0.0, 0.8333, 0.3451], ["H", 0.0, 0.3333, 0.3451], ["Si", 0.0034, 0.5026, 0.9986], ["Si", 0.1673, 0.8378, 0.9975], ["Si", 0.0039, 0.0041, 0.9991], ["Si", 0.1736, 0.337, 0.0012], ["Si", 0.3302, 0.6672, 0.0009], ["Si", 0.3384, 0.1728, 0.9995], ["Si", 0.4997, 0.5049, 0.9991], ["Si", 0.6636, 0.8344, 0.9999], ["Si", 0.4962, 0.9971, 0.0008], ["Si", 0.6669, 0.3338, 0.9987], ["Si", 0.8337, 0.668, 0.9983], ["Si", 0.8373, 0.17, 0.9986], ["C", 0.1645, 0.6704, 0.0137], ["C", 0.3319, 0.0022, 0.0137], ["C", 0.1689, 0.1675, 0.0143], ["C", 0.3363, 0.5036, 0.0151], ["C", 0.4991, 0.8331, 0.0149], ["C", 0.5039, 0.339, 0.0134], ["C", 0.6684, 0.6691, 0.0133], ["C", 0.8344, 0.0023, 0.0128], ["C", 0.6684, 0.1679, 0.013], ["C", 0.8343, 0.5013, 0.0123], ["C", 0.9995, 0.8346, 0.0128], ["C", 0.002, 0.3355, 0.0135], ["Si", 0.1659, 0.6676, 0.0551], ["Si", 0.3323, 0.9999, 0.0551], ["Si", 0.167, 0.1663, 0.0555], ["Si", 0.3343, 0.5007, 0.0558], ["Si", 0.4999, 0.8331, 0.0558], ["Si", 0.5008, 0.3345, 0.0551], ["Si", 0.667, 0.6669, 0.0551], ["Si", 0.8336, 0.0006, 0.055], ["Si", 0.6673, 0.1672, 0.055], ["Si", 0.8335, 0.5004, 0.0547], ["Si", 1.0, 0.8334, 0.0548], ["Si", 0.0001, 0.3338, 0.0552], ["C", 0.1667, 0.5, 0.0694], ["C", 0.3333, 0.8333, 0.0694], ["C", 0.1667, 1.0, 0.0694], ["C", 0.3333, 0.3333, 0.0694], ["C", 0.5, 0.6667, 0.0694], ["C", 0.5, 0.1667, 0.0694], ["C", 0.6667, 0.5, 0.0694], ["C", 0.8333, 0.8333, 0.0694], ["C", 0.6667, 1.0, 0.0694], ["C", 0.8333, 0.3333, 0.0694], ["C", 0.0, 0.6667, 0.0694], ["C", 0.0, 0.1667, 0.0694], ["Si", 0.1667, 0.5, 0.1112], ["Si", 0.3333, 0.8333, 0.1112], ["Si", 0.1667, 1.0, 0.1112], ["Si", 0.3333, 0.3333, 0.1112], ["Si", 0.5, 0.6667, 0.1112], ["Si", 0.5, 0.1667, 0.1112], ["Si", 0.6667, 0.5, 0.1112], ["Si", 0.8333, 0.8333, 0.1112], ["Si", 0.6667, 1.0, 0.1112], ["Si", 0.8333, 0.3333, 0.1112], ["Si", 0.0, 0.6667, 0.1112], ["Si", 0.0, 0.1667, 0.1112], ["C", 0.1667, 0.6667, 0.1251], ["C", 0.3333, 0.0, 0.1251], ["C", 0.1667, 0.1667, 0.1251], ["C", 0.3333, 0.5, 0.1251], ["C", 0.5, 0.8333, 0.1251], ["C", 0.5, 0.3333, 0.1251], ["C", 0.6667, 0.6667, 0.1251], ["C", 0.8333, 0.0, 0.1251], ["C", 0.6667, 0.1667, 0.1251], ["C", 0.8333, 0.5, 0.1251], ["C", 0.0, 0.8333, 0.1251], ["C", 0.0, 0.3333, 0.1251], ["Si", 0.1667, 0.6667, 0.1668], ["Si", 0.3333, 0.0, 0.1668], ["Si", 0.1667, 0.1667, 0.1668], ["Si", 0.3333, 0.5, 0.1668], ["Si", 0.5, 0.8333, 0.1668], ["Si", 0.5, 0.3333, 0.1668], ["Si", 0.6667, 0.6667, 0.1668], ["Si", 0.8333, 0.0, 0.1668], ["Si", 0.6667, 0.1667, 0.1668], ["Si", 0.8333, 0.5, 0.1668], ["Si", 0.0, 0.8333, 0.1668], ["Si", 0.0, 0.3333, 0.1668], ["C", 1.0, 0.5, 0.1805], ["C", 0.1667, 0.8333, 0.1805], ["C", 0.0, 0.0, 0.1805], ["C", 0.1667, 0.3333, 0.1805], ["C", 0.3333, 0.6667, 0.1805], ["C", 0.3333, 0.1667, 0.1805], ["C", 0.5, 0.5, 0.1805], ["C", 0.6667, 0.8333, 0.1805], ["C", 0.5, 1.0, 0.1805], ["C", 0.6667, 0.3333, 0.1805], ["C", 0.8333, 0.6667, 0.1805], ["C", 0.8333, 0.1667, 0.1805], ["Si", 1.0, 0.5, 0.2224], ["Si", 0.1667, 0.8333, 0.2224], ["Si", 0.0, 0.0, 0.2224], ["Si", 0.1667, 0.3333, 0.2224], ["Si", 0.3333, 0.6667, 0.2224], ["Si", 0.3333, 0.1667, 0.2224], ["Si", 0.5, 0.5, 0.2224], ["Si", 0.6667, 0.8333, 0.2224], ["Si", 0.5, 1.0, 0.2224], ["Si", 0.6667, 0.3333, 0.2224], ["Si", 0.8333, 0.6667, 0.2224], ["Si", 0.8333, 0.1667, 0.2224], ["C", 0.1667, 0.6667, 0.2363], ["C", 0.3333, 0.0, 0.2363], ["C", 0.1667, 0.1667, 0.2363], ["C", 0.3333, 0.5, 0.2363], ["C", 0.5, 0.8333, 0.2363], ["C", 0.5, 0.3333, 0.2363], ["C", 0.6667, 0.6667, 0.2363], ["C", 0.8333, 0.0, 0.2363], ["C", 0.6667, 0.1667, 0.2363], ["C", 0.8333, 0.5, 0.2363], ["C", 0.0, 0.8333, 0.2363], ["C", 0.0, 0.3333, 0.2363], ["H", 0.1667, 0.6667, 0.2599], ["H", 0.3333, 0.0, 0.2599], ["H", 0.1667, 0.1667, 0.2599], ["H", 0.3333, 0.5, 0.2599], ["H", 0.5, 0.8333, 0.2599], ["H", 0.5, 0.3333, 0.2599], ["H", 0.6667, 0.6667, 0.2599], ["H", 0.8333, 0.0, 0.2599], ["H", 0.6667, 0.1667, 0.2599], ["H", 0.8333, 0.5, 0.2599], ["H", 0.0, 0.8333, 0.2599], ["H", 0.0, 0.3333, 0.2599], ["O", 0.3495, 0.1863, 0.964], ["O", 0.5678, 0.9103, 0.9108], ["O", 0.45, 0.9565, 0.8606], ["Ge", 0.2302, 0.2663, 0.7258], ["Ho", 0.042, 0.3507, 0.6711], ["Ho", 0.5836, 0.4481, 0.7417], ["O", 0.3403, 0.2509, 0.7529], ["O", 0.7737, 0.0062, 0.828], ["Ge", 0.8286, 0.4161, 0.8786], ["Ge", 0.3122, 0.5629, 0.7183], ["Ho", 0.3482, 0.7975, 0.6721], ["O", 0.15, 0.3757, 0.7333], ["O", 0.3195, 0.6614, 0.9659], ["O", 0.6207, 0.6939, 0.8283], ["O", 0.186, 0.572, 0.6945], ["O", 0.9238, 0.4032, 0.8459], ["O", 0.0426, 0.0792, 0.802], ["O", 0.9983, 0.5, 0.6421], ["O", 0.6421, 0.6674, 0.9086], ["Ho", 0.1265, 0.9835, 0.6725], ["Ho", 0.9652, 0.2148, 0.822], ["O", 0.5165, 0.9121, 0.7858], ["O", 0.5357, 0.9855, 0.7094], ["Ge", 0.8905, 0.0297, 0.7274], ["Ge", 0.5061, 0.0726, 0.7913], ["Ge", 0.4574, 0.0787, 0.7268], ["O", 0.4994, 0.9986, 0.6434], ["O", 0.658, 0.83, 0.9637], ["O", 0.6251, 0.668, 0.7658], ["O", 0.8441, 0.1772, 0.9616], ["O", 0.5952, 0.4405, 0.7936], ["O", 0.9134, 0.827, 0.8471], ["Ho", 0.7187, 0.6388, 0.8656], ["Ho", 0.4523, 0.6786, 0.9314], ["Ho", 0.6037, 0.4485, 0.9305], ["O", 0.8457, 0.187, 0.6426], ["O", 0.4257, 0.3406, 0.8889], ["O", 0.4733, 0.7105, 0.6989], ["Ho", 0.4504, 0.3419, 0.67], ["Ge", 0.0708, 0.8724, 0.868], ["O", 0.4894, 0.9868, 0.9657], ["O", 0.8314, 0.6664, 0.9611], ["O", 0.158, 0.8432, 0.9613], ["O", 0.1744, 0.8358, 0.6444], ["O", 0.991, 0.7413, 0.707], ["Ho", 0.679, 0.1638, 0.6744], ["O", 0.1245, 0.1978, 0.9089], ["O", 0.4105, 0.0622, 0.9114], ["O", 0.8977, 0.3119, 0.7867], ["Ho", 0.8653, 0.5551, 0.6743], ["O", 0.0072, 0.5004, 0.9624], ["O", 0.2821, 0.9524, 0.7361], ["O", 0.8124, 0.5079, 0.7516], ["O", 0.3202, 0.9838, 0.7989], ["Ho", 0.7721, 0.4049, 0.8066], ["O", 0.3203, 0.1475, 0.642], ["Ho", 0.5867, 0.8282, 0.7415], ["O", 0.0815, 0.6166, 0.755], ["O", 0.9872, 0.81, 0.7719], ["O", 0.2206, 0.21, 0.6892], ["Ho", 0.5452, 0.8574, 0.8333], ["Ho", 0.6424, 0.1285, 0.9366], ["Ho", 0.6566, 0.7118, 0.6722], ["O", 0.8895, 0.1726, 0.7093], ["Ge", 0.2537, 0.3317, 0.8851], ["O", 0.8252, 0.6828, 0.6417], ["O", 0.8118, 0.5486, 0.9023], ["O", 0.0781, 0.7134, 0.8662], ["Ho", 0.8261, 0.8399, 0.9355], ["Ho", 0.1792, 0.0412, 0.7739], ["O", 0.0715, 0.0736, 0.7332], ["O", 0.1883, 0.341, 0.9662], ["O", 0.7779, 0.8704, 0.7082], ["O", 0.5678, 0.1768, 0.7586], ["Ho", 0.2053, 0.0575, 0.9309], ["O", 0.3939, 0.4491, 0.7141], ["O", 0.0122, 0.8597, 0.907], ["O", 0.6614, 0.5247, 0.6949], ["O", 0.2232, 0.0433, 0.8668], ["O", 0.6643, 0.3279, 0.962], ["O", 0.5098, 0.5221, 0.6406], ["O", 0.6587, 0.3343, 0.6444], ["O", 0.5997, 0.1814, 0.8207], ["Ho", 0.0352, 0.6621, 0.9277], ["O", 0.8011, 0.9891, 0.7615], ["O", 0.9975, 0.0001, 0.6416], ["O", 0.5036, 0.5178, 0.9628], ["O", 0.8525, 0.3707, 0.6955], ["Ge", 0.4983, 0.5435, 0.7978], ["O", 0.1693, 0.3429, 0.8524], ["Ho", 0.1677, 0.5655, 0.8642], ["Ho", 0.9392, 0.3761, 0.7411], ["Ge", 0.9671, 0.6848, 0.744], ["O", 0.2715, 0.7337, 0.9062], ["O", 0.3572, 0.6631, 0.7515], ["Ho", 0.0486, 0.3353, 0.9351], ["O", 0.6796, 0.256, 0.8939], ["O", 0.6644, 0.8557, 0.6399], ["O", 0.007, 0.005, 0.9627], ["O", 0.9893, 0.4515, 0.9013], ["O", 0.3381, 0.6663, 0.639], ["O", 0.1826, 0.3411, 0.6399], ["O", 0.2804, 0.4942, 0.9021], ["Ge", 0.4098, 0.9071, 0.8977], ["Ho", 0.4756, 0.1817, 0.864], ["O", 0.5132, 0.224, 0.7027], ["Ho", 0.2649, 0.7468, 0.7836], ["Ho", 0.8368, 0.8697, 0.8008], ["O", 0.7004, 0.4354, 0.8517], ["O", 0.306, 0.6841, 0.8258]]}, "structure_after_r2scan": {"lattice_angstrom": [[9.228, 5.328, 0.0], [-9.228, 5.328, 0.0], [0.0, 0.0, 45.294]], "sites_fractional": [["Si", 0.0018, 0.501, 0.6066], ["Si", 0.1688, 0.8327, 0.6073], ["Si", 0.0004, 0.0017, 0.6065], ["Si", 0.1724, 0.3363, 0.6049], ["Si", 0.3356, 0.6677, 0.6048], ["Si", 0.3315, 0.1636, 0.606], ["Si", 0.502, 0.5068, 0.6053], ["Si", 0.6677, 0.8407, 0.6053], ["Si", 0.5008, 0.9999, 0.6074], ["Si", 0.6665, 0.3349, 0.6079], ["Si", 0.8329, 0.6719, 0.6064], ["Si", 0.8385, 0.1711, 0.6064], ["C", 0.1654, 0.6664, 0.5916], ["C", 0.3334, 0.998, 0.592], ["C", 0.1667, 0.1653, 0.5911], ["C", 0.3353, 0.5016, 0.5902], ["C", 0.4991, 0.8356, 0.5907], ["C", 0.4991, 0.3337, 0.5927], ["C", 0.6673, 0.6708, 0.591], ["C", 0.8352, 0.0036, 0.5913], ["C", 0.667, 0.1676, 0.5929], ["C", 0.832, 0.5008, 0.5928], ["C", 0.0015, 0.8336, 0.5922], ["C", 0.002, 0.335, 0.5913], ["Si", 0.1667, 0.6672, 0.5501], ["Si", 0.3337, 0.9996, 0.5502], ["Si", 0.1669, 0.1666, 0.5499], ["Si", 0.3343, 0.5008, 0.5494], ["Si", 0.5005, 0.8346, 0.5497], ["Si", 0.5003, 0.3337, 0.5504], ["Si", 0.6673, 0.668, 0.5498], ["Si", 0.8345, 0.0014, 0.5499], ["Si", 0.667, 0.1671, 0.5506], ["Si", 0.8334, 0.5004, 0.5506], ["Si", 0.001, 0.8338, 0.5503], ["Si", 0.0007, 0.3341, 0.5499], ["C", 0.1667, 0.5, 0.5357], ["C", 0.3333, 0.8333, 0.5357], ["C", 0.1667, 1.0, 0.5357], ["C", 0.3333, 0.3333, 0.5357], ["C", 0.5, 0.6667, 0.5357], ["C", 0.5, 0.1667, 0.5357], ["C", 0.6667, 0.5, 0.5357], ["C", 0.8333, 0.8333, 0.5357], ["C", 0.6667, 1.0, 0.5357], ["C", 0.8333, 0.3333, 0.5357], ["C", 0.0, 0.6667, 0.5357], ["C", 0.0, 0.1667, 0.5357], ["Si", 0.1667, 0.5, 0.4939], ["Si", 0.3333, 0.8333, 0.4939], ["Si", 0.1667, 1.0, 0.4939], ["Si", 0.3333, 0.3333, 0.4939], ["Si", 0.5, 0.6667, 0.4939], ["Si", 0.5, 0.1667, 0.4939], ["Si", 0.6667, 0.5, 0.4939], ["Si", 0.8333, 0.8333, 0.4939], ["Si", 0.6667, 1.0, 0.4939], ["Si", 0.8333, 0.3333, 0.4939], ["Si", 0.0, 0.6667, 0.4939], ["Si", 0.0, 0.1667, 0.4939], ["C", 0.1667, 0.6667, 0.4799], ["C", 0.3333, 0.0, 0.4799], ["C", 0.1667, 0.1667, 0.4799], ["C", 0.3333, 0.5, 0.4799], ["C", 0.5, 0.8333, 0.4799], ["C", 0.5, 0.3333, 0.4799], ["C", 0.6667, 0.6667, 0.4799], ["C", 0.8333, 0.0, 0.4799], ["C", 0.6667, 0.1667, 0.4799], ["C", 0.8333, 0.5, 0.4799], ["C", 0.0, 0.8333, 0.4799], ["C", 0.0, 0.3333, 0.4799], ["Si", 0.1667, 0.6667, 0.4383], ["Si", 0.3333, 0.0, 0.4383], ["Si", 0.1667, 0.1667, 0.4383], ["Si", 0.3333, 0.5, 0.4383], ["Si", 0.5, 0.8333, 0.4383], ["Si", 0.5, 0.3333, 0.4383], ["Si", 0.6667, 0.6667, 0.4383], ["Si", 0.8333, 0.0, 0.4383], ["Si", 0.6667, 0.1667, 0.4383], ["Si", 0.8333, 0.5, 0.4383], ["Si", 0.0, 0.8333, 0.4383], ["Si", 0.0, 0.3333, 0.4383], ["C", 1.0, 0.5, 0.4245], ["C", 0.1667, 0.8333, 0.4245], ["C", 0.0, 0.0, 0.4245], ["C", 0.1667, 0.3333, 0.4245], ["C", 0.3333, 0.6667, 0.4245], ["C", 0.3333, 0.1667, 0.4245], ["C", 0.5, 0.5, 0.4245], ["C", 0.6667, 0.8333, 0.4245], ["C", 0.5, 1.0, 0.4245], ["C", 0.6667, 0.3333, 0.4245], ["C", 0.8333, 0.6667, 0.4245], ["C", 0.8333, 0.1667, 0.4245], ["Si", 1.0, 0.5, 0.3827], ["Si", 0.1667, 0.8333, 0.3827], ["Si", 0.0, 0.0, 0.3827], ["Si", 0.1667, 0.3333, 0.3827], ["Si", 0.3333, 0.6667, 0.3827], ["Si", 0.3333, 0.1667, 0.3827], ["Si", 0.5, 0.5, 0.3827], ["Si", 0.6667, 0.8333, 0.3827], ["Si", 0.5, 1.0, 0.3827], ["Si", 0.6667, 0.3333, 0.3827], ["Si", 0.8333, 0.6667, 0.3827], ["Si", 0.8333, 0.1667, 0.3827], ["C", 0.1667, 0.6667, 0.3688], ["C", 0.3333, 0.0, 0.3688], ["C", 0.1667, 0.1667, 0.3688], ["C", 0.3333, 0.5, 0.3688], ["C", 0.5, 0.8333, 0.3688], ["C", 0.5, 0.3333, 0.3688], ["C", 0.6667, 0.6667, 0.3688], ["C", 0.8333, 0.0, 0.3688], ["C", 0.6667, 0.1667, 0.3688], ["C", 0.8333, 0.5, 0.3688], ["C", 0.0, 0.8333, 0.3688], ["C", 0.0, 0.3333, 0.3688], ["H", 0.1667, 0.6667, 0.3451], ["H", 0.3333, 0.0, 0.3451], ["H", 0.1667, 0.1667, 0.3451], ["H", 0.3333, 0.5, 0.3451], ["H", 0.5, 0.8333, 0.3451], ["H", 0.5, 0.3333, 0.3451], ["H", 0.6667, 0.6667, 0.3451], ["H", 0.8333, 0.0, 0.3451], ["H", 0.6667, 0.1667, 0.3451], ["H", 0.8333, 0.5, 0.3451], ["H", 0.0, 0.8333, 0.3451], ["H", 0.0, 0.3333, 0.3451], ["Si", 0.0019, 0.4979, 0.9988], ["Si", 0.1651, 0.8332, 0.9975], ["Si", 0.0006, 0.9992, 0.9989], ["Si", 0.1723, 0.3345, 0.0009], ["Si", 0.3303, 0.6654, 0.0007], ["Si", 0.3365, 0.1698, 0.9989], ["Si", 0.4989, 0.5017, 0.999], ["Si", 0.6626, 0.8311, 0.9994], ["Si", 0.4941, 0.994, 0.0009], ["Si", 0.665, 0.329, 0.9981], ["Si", 0.833, 0.6636, 0.9985], ["Si", 0.8341, 0.1652, 0.9989], ["C", 0.1633, 0.6666, 0.0135], ["C", 0.3293, 0.9989, 0.0135], ["C", 0.1666, 0.1639, 0.0137], ["C", 0.335, 0.5007, 0.0149], ["C", 0.4983, 0.8303, 0.0147], ["C", 0.5019, 0.3351, 0.013], ["C", 0.6672, 0.6658, 0.0131], ["C", 0.8323, 0.9983, 0.0127], ["C", 0.6659, 0.1641, 0.013], ["C", 0.8323, 0.4965, 0.0122], ["C", 0.9979, 0.8309, 0.0129], ["C", 0.0001, 0.3311, 0.0134], ["Si", 0.1661, 0.6673, 0.0551], ["Si", 0.3321, 0.9997, 0.0551], ["Si", 0.1669, 0.166, 0.0552], ["Si", 0.3344, 0.5006, 0.0557], ["Si", 0.5001, 0.8329, 0.0557], ["Si", 0.5008, 0.3341, 0.0549], ["Si", 0.6671, 0.6667, 0.055], ["Si", 0.8335, 0.0, 0.0549], ["Si", 0.6671, 0.1668, 0.055], ["Si", 0.8333, 0.4996, 0.0547], ["Si", 0.0001, 0.8331, 0.0548], ["Si", 0.0, 0.3331, 0.0552], ["C", 0.1667, 0.5, 0.0694], ["C", 0.3333, 0.8333, 0.0694], ["C", 0.1667, 1.0, 0.0694], ["C", 0.3333, 0.3333, 0.0694], ["C", 0.5, 0.6667, 0.0694], ["C", 0.5, 0.1667, 0.0694], ["C", 0.6667, 0.5, 0.0694], ["C", 0.8333, 0.8333, 0.0694], ["C", 0.6667, 1.0, 0.0694], ["C", 0.8333, 0.3333, 0.0694], ["C", 0.0, 0.6667, 0.0694], ["C", 0.0, 0.1667, 0.0694], ["Si", 0.1667, 0.5, 0.1112], ["Si", 0.3333, 0.8333, 0.1112], ["Si", 0.1667, 1.0, 0.1112], ["Si", 0.3333, 0.3333, 0.1112], ["Si", 0.5, 0.6667, 0.1112], ["Si", 0.5, 0.1667, 0.1112], ["Si", 0.6667, 0.5, 0.1112], ["Si", 0.8333, 0.8333, 0.1112], ["Si", 0.6667, 1.0, 0.1112], ["Si", 0.8333, 0.3333, 0.1112], ["Si", 0.0, 0.6667, 0.1112], ["Si", 0.0, 0.1667, 0.1112], ["C", 0.1667, 0.6667, 0.1251], ["C", 0.3333, 0.0, 0.1251], ["C", 0.1667, 0.1667, 0.1251], ["C", 0.3333, 0.5, 0.1251], ["C", 0.5, 0.8333, 0.1251], ["C", 0.5, 0.3333, 0.1251], ["C", 0.6667, 0.6667, 0.1251], ["C", 0.8333, 0.0, 0.1251], ["C", 0.6667, 0.1667, 0.1251], ["C", 0.8333, 0.5, 0.1251], ["C", 0.0, 0.8333, 0.1251], ["C", 0.0, 0.3333, 0.1251], ["Si", 0.1667, 0.6667, 0.1668], ["Si", 0.3333, 0.0, 0.1668], ["Si", 0.1667, 0.1667, 0.1668], ["Si", 0.3333, 0.5, 0.1668], ["Si", 0.5, 0.8333, 0.1668], ["Si", 0.5, 0.3333, 0.1668], ["Si", 0.6667, 0.6667, 0.1668], ["Si", 0.8333, 0.0, 0.1668], ["Si", 0.6667, 0.1667, 0.1668], ["Si", 0.8333, 0.5, 0.1668], ["Si", 0.0, 0.8333, 0.1668], ["Si", 0.0, 0.3333, 0.1668], ["C", 1.0, 0.5, 0.1805], ["C", 0.1667, 0.8333, 0.1805], ["C", 0.0, 0.0, 0.1805], ["C", 0.1667, 0.3333, 0.1805], ["C", 0.3333, 0.6667, 0.1805], ["C", 0.3333, 0.1667, 0.1805], ["C", 0.5, 0.5, 0.1805], ["C", 0.6667, 0.8333, 0.1805], ["C", 0.5, 1.0, 0.1805], ["C", 0.6667, 0.3333, 0.1805], ["C", 0.8333, 0.6667, 0.1805], ["C", 0.8333, 0.1667, 0.1805], ["Si", 1.0, 0.5, 0.2224], ["Si", 0.1667, 0.8333, 0.2224], ["Si", 0.0, 0.0, 0.2224], ["Si", 0.1667, 0.3333, 0.2224], ["Si", 0.3333, 0.6667, 0.2224], ["Si", 0.3333, 0.1667, 0.2224], ["Si", 0.5, 0.5, 0.2224], ["Si", 0.6667, 0.8333, 0.2224], ["Si", 0.5, 1.0, 0.2224], ["Si", 0.6667, 0.3333, 0.2224], ["Si", 0.8333, 0.6667, 0.2224], ["Si", 0.8333, 0.1667, 0.2224], ["C", 0.1667, 0.6667, 0.2363], ["C", 0.3333, 0.0, 0.2363], ["C", 0.1667, 0.1667, 0.2363], ["C", 0.3333, 0.5, 0.2363], ["C", 0.5, 0.8333, 0.2363], ["C", 0.5, 0.3333, 0.2363], ["C", 0.6667, 0.6667, 0.2363], ["C", 0.8333, 0.0, 0.2363], ["C", 0.6667, 0.1667, 0.2363], ["C", 0.8333, 0.5, 0.2363], ["C", 0.0, 0.8333, 0.2363], ["C", 0.0, 0.3333, 0.2363], ["H", 0.1667, 0.6667, 0.2599], ["H", 0.3333, 0.0, 0.2599], ["H", 0.1667, 0.1667, 0.2599], ["H", 0.3333, 0.5, 0.2599], ["H", 0.5, 0.8333, 0.2599], ["H", 0.5, 0.3333, 0.2599], ["H", 0.6667, 0.6667, 0.2599], ["H", 0.8333, 0.0, 0.2599], ["H", 0.6667, 0.1667, 0.2599], ["H", 0.8333, 0.5, 0.2599], ["H", 0.0, 0.8333, 0.2599], ["H", 0.0, 0.3333, 0.2599], ["O", 0.3451, 0.1811, 0.9631], ["O", 0.5486, 0.8848, 0.9111], ["O", 0.4374, 0.9353, 0.8612], ["Ge", 0.2287, 0.2532, 0.7263], ["Ho", 0.0411, 0.3439, 0.6714], ["Ho", 0.5799, 0.4263, 0.7408], ["O", 0.3327, 0.2196, 0.7519], ["O", 0.7626, 0.9875, 0.8287], ["Ge", 0.812, 0.3893, 0.8792], ["Ge", 0.313, 0.5515, 0.718], ["Ho", 0.3458, 0.7986, 0.6739], ["O", 0.1508, 0.3644, 0.7349], ["O", 0.3221, 0.6614, 0.9657], ["O", 0.6152, 0.6718, 0.8287], ["O", 0.1852, 0.5593, 0.6948], ["O", 0.9043, 0.3711, 0.8466], ["O", 0.0303, 0.0596, 0.8024], ["O", 0.9968, 0.4941, 0.6425], ["O", 0.6348, 0.6488, 0.9083], ["Ho", 0.1441, 0.9881, 0.6722], ["Ho", 0.952, 0.1938, 0.8225], ["O", 0.5077, 0.8775, 0.79], ["O", 0.5477, 0.9805, 0.7078], ["Ge", 0.8875, 0.0176, 0.7271], ["Ge", 0.4794, 0.0282, 0.7902], ["Ge", 0.451, 0.0646, 0.7213], ["O", 0.5, 0.9972, 0.6438], ["O", 0.6572, 0.8241, 0.9631], ["O", 0.6237, 0.6611, 0.7668], ["O", 0.8362, 0.1675, 0.9617], ["O", 0.5891, 0.4256, 0.7921], ["O", 0.9016, 0.8109, 0.8469], ["Ho", 0.7179, 0.6198, 0.8662], ["Ho", 0.4454, 0.6579, 0.9317], ["Ho", 0.5811, 0.421, 0.9303], ["O", 0.8471, 0.1845, 0.6425], ["O", 0.407, 0.3113, 0.8907], ["O", 0.4722, 0.6994, 0.6987], ["Ho", 0.4549, 0.341, 0.6707], ["Ge", 0.0592, 0.8476, 0.867], ["O", 0.4816, 0.9812, 0.9658], ["O", 0.8324, 0.6592, 0.9614], ["O", 0.1516, 0.8337, 0.9611], ["O", 0.1756, 0.8333, 0.6439], ["O", 0.9759, 0.709, 0.71], ["Ho", 0.6825, 0.1613, 0.6738], ["O", 0.1104, 0.1761, 0.9104], ["O", 0.3936, 0.0396, 0.9116], ["O", 0.8842, 0.2883, 0.7871], ["Ho", 0.8632, 0.5466, 0.6751], ["O", 0.0044, 0.4903, 0.9626], ["O", 0.2776, 0.9442, 0.7084], ["O", 0.8021, 0.4786, 0.7531], ["O", 0.2893, 0.9251, 0.7899], ["Ho", 0.7478, 0.3677, 0.8071], ["O", 0.3255, 0.1502, 0.642], ["Ho", 0.5853, 0.8166, 0.7409], ["O", 0.0732, 0.5984, 0.759], ["O", 0.9679, 0.7924, 0.7719], ["O", 0.223, 0.2102, 0.6889], ["Ho", 0.5386, 0.833, 0.8372], ["Ho", 0.6346, 0.1103, 0.9365], ["Ho", 0.6586, 0.7075, 0.6721], ["O", 0.8938, 0.1647, 0.7091], ["Ge", 0.2383, 0.3093, 0.8864], ["O", 0.824, 0.6761, 0.6423], ["O", 0.7928, 0.5198, 0.9032], ["O", 0.0512, 0.6803, 0.8634], ["Ho", 0.8187, 0.8199, 0.9357], ["Ho", 0.1567, 0.0182, 0.7742], ["O", 0.0684, 0.0575, 0.7324], ["O", 0.187, 0.3401, 0.9659], ["O", 0.7722, 0.8577, 0.7086], ["O", 0.5355, 0.1254, 0.757], ["Ho", 0.1946, 0.037, 0.9324], ["O", 0.3955, 0.4373, 0.7162], ["O", 0.0054, 0.8386, 0.9063], ["O", 0.6597, 0.5194, 0.6951], ["O", 0.2143, 0.0154, 0.8633], ["O", 0.6578, 0.3158, 0.9614], ["O", 0.509, 0.5174, 0.6412], ["O", 0.6594, 0.3312, 0.6446], ["O", 0.5579, 0.1515, 0.8186], ["Ho", 0.0194, 0.6422, 0.9285], ["O", 0.7972, 0.978, 0.7613], ["O", 0.0009, 0.9973, 0.642], ["O", 0.5019, 0.5112, 0.9625], ["O", 0.8543, 0.3626, 0.6959], ["Ge", 0.4998, 0.5333, 0.7972], ["O", 0.1501, 0.3177, 0.8542], ["Ho", 0.1501, 0.5387, 0.8662], ["Ho", 0.937, 0.3598, 0.7416], ["Ge", 0.9537, 0.659, 0.7468], ["O", 0.2461, 0.7117, 0.9057], ["O", 0.356, 0.6542, 0.7508], ["Ho", 0.0365, 0.3174, 0.936], ["O", 0.6632, 0.2266, 0.8935], ["O", 0.6645, 0.8522, 0.6403], ["O", 0.9987, 0.9927, 0.9624], ["O", 0.9732, 0.429, 0.9023], ["O", 0.3373, 0.6683, 0.6398], ["O", 0.1818, 0.3391, 0.64], ["O", 0.269, 0.4751, 0.9029], ["Ge", 0.3911, 0.8834, 0.8983], ["Ho", 0.4588, 0.156, 0.8648], ["O", 0.5325, 0.2335, 0.7038], ["Ho", 0.2596, 0.6989, 0.7875], ["Ho", 0.8207, 0.8508, 0.8006], ["O", 0.6857, 0.4106, 0.8518], ["O", 0.3046, 0.6556, 0.8309]]}, "definitions": "The barrier for holes is the channel's valence edge less the insulator's, and that for electrons is the insulator's conduction edge less the channel's. By our own rule, the glass's valence edge passes over one filled level for every 20 anions, which in oxides usually puts it 0.2 to 0.7 eV under the highest, and with nitrogen can put it further. Its conduction edge passes over up to as many empty levels that are spread over fewer than ten atoms.", "notes_on_the_results": {"why_null": "Most of this design's stacks have no gap, so charge can cross their interfaces and pin the line-up. The mean barriers are left null, as are those of each stack with no gap."}, "run_times": ["r²SCAN and HSE06 on the channel's crystal in our DFT code (8 atoms): 8 s on 16 vCPUs (Intel Xeon).", "melt, quench and vibrations of the glass with PET-MAD, 6 runs (106 atoms): 1,699 to 2,194 s each on 4 vCPUs (AMD EPYC).", "r²SCAN relaxation of the glass in our DFT code, 6 runs (106 atoms): 118 to 407 s each on 16 vCPUs (AMD EPYC, Intel Xeon).", "levels of the glass in our DFT code, once with HSE06 and twice with dielectric-dependent PBE0, 6 runs (106 atoms): 286 to 583 s each on 16 vCPUs (AMD EPYC, Intel Xeon).", "melt and quench of the insulator on the channel with PET-MAD, 10 runs (278 atoms): 779 to 1,866 s each on 16 vCPUs (AMD EPYC, Intel Xeon).", "r²SCAN relaxation of the stack in our DFT code, 10 runs (374 atoms): 224 to 546 s each on 16 vCPUs (AMD EPYC, Intel Xeon)."]}